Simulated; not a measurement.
{"case": "Sb in place of Si at the interface of IrSi(001) on Si(111)", "method": "The results below are calculated by density functional theory, and not measured. Each follows the name of its functional. The learned potential PET-MAD relaxed 288 starting structures. From its lowest and displacements of the best, r²SCAN in our DFT code (PAW, 500 eV, Gaussian smearing of 0.1 eV) relaxed 28 to 0.02 eV/Å on a shifted 3×2 k-mesh, and gave the listed sites' values on 6×4. The slab has a dipole correction. Its two ends are held, at the distance that PET-MAD's relaxation or else the clean cell gave, unless r²SCAN's stress across it was over 0.3 GPa and so reset that. HSE06, also in our DFT code, ran on the whole cell at r²SCAN's structures. Its value is its difference from r²SCAN on 3×2, added to r²SCAN's. Taking that on 2×1 instead moves the energies and shifts that are given by up to 0.07 eV. For 2 of HSE06's sites our DFT code warned that a state with a gap or unpaired electrons might lie lower, which wasn't pursued. Band edges are the bulk crystal's in the same functional, placed in the cell by the potential at its atoms. For the lower density, only each region's lowest site, and any undistorted rival of a distorted one, were relaxed again by r²SCAN in a wider cell, with spin where they had it and values on 3×3. The meshes leave a change of under about 0.03 eV between the densities unresolved. A site has spin only where a moment is given. Nothing has spin–orbit coupling.", "check_against_measurements": "This method failed its check against measurements: r²SCAN missed 14 segregation and partition energies at silicides and germanides by 0.46 eV (root mean square), against 0.28 eV for guessing zero, though nearly all of those rest on one study each and about half weren't at equilibrium. Its shifts at the lowest site missed 22 measured changes in the effective barrier, mostly at unknown densities of dopant, by 0.26 eV, against 0.29 eV for guessing no change, and had the right sign for only 11 of the 15 that were 0.1 eV or more. No measurement tested the segregation energy from the semiconductor's interior, which site is lowest, the barriers themselves, or any value in HSE06 or at the lower density.", "numerical_checks": "In 24 cases at contacts, r²SCAN single points in VASP came within 0.08 eV of our DFT code's for one segregation energy each and any shift, and a finer k-mesh moved those by up to 0.04 eV. A longer search found no lower site for that energy but for a form of Se in Si that only a dense sheet can take. A slab thinner by a fifth moved four dopants' energies at one contact by up to 0.07 eV from the semiconductor's interior and 0.13 eV from the metal's.", "limits": "This is one ordered interface at 0 K, with one dopant atom in each cell. It has no steps, dislocations, vacancies, clusters or second phases, which can dominate a real sample, and nothing tests whether so much of the dopant would dissolve.", "interface": "Calculated figures here are r²SCAN's, unless another method is named. IrSi (MnP type, space group Pnma, with a = 5.54, b = 3.25 and c = 6.27 Å before straining) is laid with its (001) face on Si(111), and its [1 0 0] direction along the semiconductor's [1 −1 0]. The semiconductor has r²SCAN's own lattice, and the contact is strained to fit it, by +4.2% along that direction and +2.5% across it. That leaves it under a mean tension of 7.5 GPa, which a relaxed film lacks. That stress lowers a dopant's energy inside the contact by about 0.24 eV for each 5 Å³ that it adds, and does the opposite for one that shrinks the crystal. This orientation was picked because it fits a small cell, and needn't be the one in which a real film grows. Inside the contact, atoms have relaxed 0.06 Å (root mean square) off the strained crystal's sites. The Si ends in a plane of 6 Si. The next plane has 6 Si, and the one over it 4 Ir. At the interface, 2 Si lie off the contact's own sites, and are counted with it. The bonds from the semiconductor to the contact, up to 1.2 times the sum of the covalent radii, are 6 Si–Si of 2.30 to 2.48 Å. The slab has 29 Å of the semiconductor under 15 Å of the contact. The contact's far face is held on the strained crystal's sites, and is bare. Hydrogen closes every bond of the semiconductor's far face. The learned potential PET-MAD searched over where each crystal ends and how the two lie, with single atoms of Ir and Si added or removed, and r²SCAN relaxed 8 of its lowest structures. The lowest of those was taken. Short anneals with that potential then found no lower arrangement of the same atoms. The search may have missed a lower structure, and kept only abrupt ones, so any mixing or further reaction of the two crystals is left out. The structure wasn't compared with a measured one.", "definitions": "The segregation energy is that of the cell with Sb on the lowest site found at the interface, less that with it on the lowest found in one side's interior, both in place of Si. It is negative where the dopant prefers the interface, which reaches from about 4.6 Å under the boundary to 3.8 Å over it. The boundary is the height at which Si, below, meets IrSi. The energies in sites count from that lowest site at the interface. Every cell is neutral and has one dopant, so in an interior too the dopants form a sheet. Its carriers can pass to the other side, 1 to 2 nm away, so that reference isn't a bulk crystal's at a set Fermi level. The shift is the doped cell's barrier for electrons less the clean cell's, from the electrostatic potential at the deep atoms of each side, so that it includes any band bending in the first 1 to 2 nm. The barrier for holes changes by as much the other way. A barrier lies between the Fermi level and a band edge of bulk Si, and is negative where the Fermi level is in that band. Sb was also tried in place of Ir or as an interstitial, with DFT only where the potential put that near the lowest. Sites that replace different atoms are compared at the chemical potentials that the crystals Si and IrSi set.", "warnings": ["In r²SCAN the fit leaves IrSi under a mean tension of 7.5 GPa, which can move a misfitting dopant's energy there by tenths of an eV from a relaxed film's.", "Some of these results are doubtful; see the notes after them."], "dopant_density_in_1e14_per_cm2": 1.3, "segregation_energy_eV": {"from the interior of Si": {"r2SCAN": -0.8, "HSE06": -1.0}, "from the interior of IrSi": {"r2SCAN": -0.55, "HSE06": -0.4}}, "electron_barrier_shift_eV": {"r2SCAN": -0.47, "HSE06": -0.57}, "lowest_site_at_the_interface": {"relaxed_in": "r2SCAN", "place": "the first atomic layer of Si", "sort": "in place of Si", "height_over_the_boundary_A": -1.0, "neighbours": "4 Si at 2.58 to 2.71 Å", "replaces_atom": 106}, "partition_energy_eV": {"inside IrSi less inside Si": {"r2SCAN": -0.25, "HSE06": -0.61}}, "barriers_eV": {"r2SCAN": {"clean": {"for electrons": 0.61, "for holes": 0.17}, "doped": {"for electrons": 0.14, "for holes": 0.64}}, "HSE06": {"clean": {"for electrons": 0.87, "for holes": 0.28}, "doped": {"for electrons": 0.3, "for holes": 0.85}}}, "at_a_lower_density_in_r2SCAN": {"dopant_density_in_1e14_per_cm2": 0.65, "segregation_energy_eV": {"from the interior of Si": -0.74, "from the interior of IrSi": -0.59}, "electron_barrier_shift_eV": -0.24, "neighbours_at_the_interface": "4 Si at 2.57 to 2.69 Å"}, "sites": [{"relaxed_in": "r2SCAN", "place": "the interior of Si", "sort": "in place of Si", "height_over_the_boundary_A": -14.5, "neighbours": "4 Si at 2.56 to 2.57 Å", "replaces_atom": 52, "counts_as_the_interface": false, "energy_eV": {"r2SCAN": 0.8, "HSE06": 1.0}, "raises_the_upper_ends_levels_against_the_lowers_by_eV": {"r2SCAN": 0.66}}, {"relaxed_in": "r2SCAN", "place": "the sixth atomic layer of Si", "sort": "in place of Si", "height_over_the_boundary_A": -8.2, "neighbours": "4 Si at 2.56 to 2.57 Å", "replaces_atom": 56, "counts_as_the_interface": false, "energy_eV": {"r2SCAN": 0.67}, "raises_the_upper_ends_levels_against_the_lowers_by_eV": {"r2SCAN": 0.61}}, {"relaxed_in": "r2SCAN", "place": "the third atomic layer of Si", "sort": "in place of Si", "height_over_the_boundary_A": -4.2, "neighbours": "4 Si at 2.56 to 2.61 Å", "replaces_atom": 119, "counts_as_the_interface": true, "energy_eV": {"r2SCAN": 0.42, "HSE06": 0.48}, "electron_barrier_shift_eV": {"r2SCAN": -0.61, "HSE06": -0.87}}, {"relaxed_in": "r2SCAN", "place": "the second atomic layer of Si", "sort": "in place of Si", "height_over_the_boundary_A": -1.9, "neighbours": "4 Si at 2.56 to 2.59 Å", "replaces_atom": 130, "counts_as_the_interface": true, "energy_eV": {"r2SCAN": 0.28}, "electron_barrier_shift_eV": {"r2SCAN": -0.54}}, {"relaxed_in": "r2SCAN", "place": "the second atomic layer of Si", "sort": "in place of Si", "height_over_the_boundary_A": -1.9, "neighbours": "4 Si at 2.55 to 2.61 Å", "replaces_atom": 120, "counts_as_the_interface": true, "energy_eV": {"r2SCAN": 0.23}, "electron_barrier_shift_eV": {"r2SCAN": -0.54}}, {"relaxed_in": "r2SCAN", "place": "the first atomic layer of Si", "sort": "in place of Si", "height_over_the_boundary_A": -1.1, "neighbours": "4 Si at 2.56 to 2.59 Å", "replaces_atom": 116, "counts_as_the_interface": true, "energy_eV": {"r2SCAN": 0.13, "HSE06": 0.17}, "electron_barrier_shift_eV": {"r2SCAN": -0.46, "HSE06": -0.57}}, {"relaxed_in": "r2SCAN", "place": "the first atomic layer of Si", "sort": "in place of Si", "height_over_the_boundary_A": -1.0, "neighbours": "4 Si at 2.58 to 2.71 Å", "replaces_atom": 106, "counts_as_the_interface": true, "energy_eV": {"r2SCAN": 0.0, "HSE06": 0.0}, "electron_barrier_shift_eV": {"r2SCAN": -0.47, "HSE06": -0.57}}, {"relaxed_in": "r2SCAN", "place": "the interior of IrSi", "sort": "in place of Si", "height_over_the_boundary_A": 9.2, "neighbours": "6 Ir at 2.61 to 2.74 Å", "replaces_atom": 194, "counts_as_the_interface": false, "energy_eV": {"r2SCAN": 0.55, "HSE06": 0.4}}, {"relaxed_in": "r2SCAN", "place": "the interior of IrSi", "sort": "in place of Si", "height_over_the_boundary_A": 9.2, "neighbours": "6 Ir at 2.60 to 2.74 Å", "replaces_atom": 206, "counts_as_the_interface": false, "energy_eV": {"r2SCAN": 0.67}}], "change_in_an_electrons_potential_energy": {"about": "In r²SCAN, with the dopant on that lowest site: the median over the other atoms in slices of 4 Å, against the deep atoms of Si.", "height_over_the_boundary_A": [-30, -27, -22, -17, -14, -10, -6, -2, 2, 6, 10, 14, 16], "eV": [0.0, 0.0, 0.0, 0.0, 0.0, 0.0, -0.01, 0.07, 0.33, 0.42, 0.47, 0.47, 0.47]}, "structures": {"about": "Cartesian positions in Å, both relaxed in r²SCAN. The doped one has the lowest site at the interface, and began from PET-MAD's relaxed structure. Atoms count from 1.", "cell": [[0.0, 6.6678, 0.0], [-11.5489, 0.0, 0.0], [0.0, 0.0, 61.0272]], "boundary_z": 38.2, "held_atoms": [1, 2, 8, 9, 15, 16, 22, 23, 29, 30, 36, 37, 43, 44, 45, 46, 47, 48, 172, 173, 174, 176, 184, 185, 186, 188, 196, 197, 198, 200, 208, 209, 210, 212], "clean": ["Si -1.924 3.335 7.995", "Si 0.001 4.446 8.755", "Si 0.000 4.447 11.109", "Si -9.624 5.558 11.896", "Si -9.624 5.558 14.252", "Si -7.699 0.001 15.038", "Si -7.700 0.001 17.395", "Si -3.849 0.001 7.995", "Si -1.924 1.112 8.755", "Si -1.925 1.113 11.109", "Si 0.000 2.224 11.896", "Si 0.000 2.224 14.252", "Si -9.624 3.335 15.038", "Si -9.624 3.335 17.395", "Si -9.623 3.335 7.995", "Si -7.699 4.446 8.755", "Si -7.699 4.447 11.109", "Si -5.774 5.558 11.896", "Si -5.774 5.558 14.252", "Si -3.850 0.001 15.038", "Si -3.850 0.001 17.395", "Si 0.001 0.001 7.995", "Si -9.623 1.112 8.755", "Si -9.624 1.113 11.109", "Si -7.699 2.224 11.896", "Si -7.699 2.224 14.252", "Si -5.775 3.335 15.038", "Si -5.775 3.335 17.395", "Si -5.774 3.335 7.995", "Si -3.849 4.446 8.755", "Si -3.849 4.447 11.109", "Si -1.925 5.558 11.896", "Si -1.925 5.558 14.252", "Si 0.000 0.001 15.038", "Si 0.000 0.001 17.395", "Si -7.699 0.001 7.995", "Si -5.774 1.112 8.755", "Si -5.774 1.113 11.109", "Si -3.849 2.224 11.896", "Si -3.850 2.224 14.252", "Si -1.925 3.335 15.038", "Si -1.925 3.335 17.395", "H -1.924 3.335 6.500", "H -3.849 0.001 6.500", "H -9.623 3.335 6.500", "H 0.001 0.001 6.500", "H -5.774 3.335 6.500", "H -7.699 0.001 6.500", "Si -5.775 1.112 18.181", "Si -5.775 1.112 20.538", "Si -3.850 2.224 21.323", "Si -3.851 2.224 23.681", "Si -1.925 3.335 24.466", "Si -1.925 3.335 26.823", "Si -11.549 4.443 27.615", "Si -11.549 4.441 29.976", "Si -9.627 5.569 30.750", "Si -7.700 4.446 18.181", "Si -7.700 4.446 20.538", "Si -5.775 5.557 21.324", "Si -5.776 5.556 23.681", "Si -3.851 0.001 24.464", "Si -3.851 0.002 26.820", "Si -1.928 1.113 27.609", "Si -1.930 1.113 29.966", "Si -0.004 2.212 30.761", "Si -1.925 1.112 18.181", "Si -1.926 1.112 20.538", "Si -0.001 2.223 21.324", "Si -0.001 2.223 23.681", "Si -9.626 3.335 24.465", "Si -9.626 3.336 26.821", "Si -7.703 4.447 27.609", "Si -7.705 4.448 29.965", "Si -5.777 5.543 30.760", "Si -3.850 4.446 18.180", "Si -3.850 4.446 20.537", "Si -1.925 5.557 21.323", "Si -1.926 5.557 23.680", "Si -0.002 6.667 24.469", "Si -0.002 6.667 26.827", "Si -9.626 1.114 27.605", "Si -9.627 1.117 29.960", "Si -7.698 2.224 30.744", "Si -9.625 1.112 18.180", "Si -9.625 1.112 20.537", "Si -7.700 2.223 21.323", "Si -7.701 2.224 23.680", "Si -5.776 3.333 24.468", "Si -5.777 3.332 26.827", "Si -3.852 4.447 27.603", "Si -3.852 4.448 29.958", "Si -1.927 5.557 30.745", "Si 0.000 4.446 18.181", "Si -0.001 4.446 20.538", "Si -9.625 5.558 21.323", "Si -9.625 5.558 23.681", "Si -7.700 0.001 24.466", "Si -7.700 0.002 26.824", "Si -5.775 1.108 27.615", "Si -5.774 1.105 29.975", "Si -3.853 2.233 30.750", "Si -9.629 5.579 33.107", "Si -7.685 0.007 33.892", "Si -7.662 6.654 36.250", "Si -5.736 1.033 37.173", "Si -5.412 0.447 39.555", "Si -0.007 2.202 33.123", "Si -9.629 3.351 33.838", "Si -9.608 3.365 36.173", "Si -7.720 4.453 37.061", "Si -7.918 4.777 39.385", "Si -5.779 5.531 33.122", "Si -3.859 0.016 33.844", "Si -3.844 0.030 36.182", "Si -1.957 1.116 37.068", "Si -2.164 1.447 39.392", "Si -7.698 2.222 33.098", "Si -5.789 3.303 33.950", "Si -5.797 3.283 36.339", "Si -3.853 4.473 36.898", "Si -4.037 4.718 39.190", "Si -1.929 5.555 33.099", "Si -0.020 6.640 33.941", "Si -0.030 6.625 36.326", "Si -9.622 1.132 36.865", "Si -9.767 1.362 39.150", "Si -3.856 2.242 33.107", "Si -1.917 3.341 33.898", "Si -1.899 3.321 36.259", "Si -11.508 4.373 37.139", "Si -11.206 3.798 39.502", "Ir -4.383 2.498 40.199", "Ir -1.655 0.769 43.072", "Ir -0.276 4.916 43.628", "Ir -3.317 6.498 40.685", "Si -4.026 1.502 42.420", "Si -0.818 5.834 41.278", "Si -2.625 5.762 44.570", "Si -2.230 1.685 45.384", "Ir -1.936 3.892 40.165", "Ir -10.415 2.385 43.218", "Ir -9.064 6.464 43.769", "Ir -0.138 1.642 40.605", "Si -1.167 3.133 42.313", "Si -9.514 0.835 41.706", "Si -11.348 0.666 44.611", "Si -10.945 3.343 45.379", "Ir -7.697 0.562 40.205", "Ir -4.613 5.745 43.263", "Ir -3.050 3.303 43.771", "Ir -5.942 4.979 40.670", "Si -7.007 6.430 42.429", "Si -3.733 4.217 41.720", "Si -5.603 4.017 44.558", "Si -5.153 6.675 45.429", "Ir -10.133 5.809 40.136", "Ir -7.547 3.992 43.086", "Ir -6.042 1.550 43.646", "Ir -9.079 3.134 40.632", "Si -9.853 4.748 42.307", "Si -6.581 2.449 41.340", "Si -8.441 2.323 44.581", "Si -8.056 4.924 45.387", "Ir -4.674 2.448 46.192", "Ir -1.724 0.760 49.293", "Ir -0.276 4.917 49.861", "Ir -3.158 -0.002 46.776", "Si -4.121 1.554 48.418", "Si -0.817 5.858 47.663", "Si -2.650 5.677 50.635", "Ir -4.642 2.445 52.315", "Ir -3.198 6.612 52.874", "Si -4.115 1.532 54.527", "Si -2.265 1.662 51.477", "Si -0.824 5.834 53.711", "Ir -1.668 4.176 46.210", "Ir -10.411 2.384 49.284", "Ir -8.948 6.551 49.834", "Ir -0.297 1.612 46.795", "Si -1.217 3.221 48.422", "Si -9.484 0.787 47.607", "Si -11.316 0.664 50.653", "Ir -1.754 4.112 52.315", "Ir -0.311 1.611 52.874", "Si -1.227 3.199 54.527", "Si -10.915 3.310 51.473", "Si -9.485 0.833 53.711", "Ir -7.531 0.753 46.193", "Ir -4.597 5.741 49.256", "Ir -3.159 3.249 49.819", "Ir -6.123 4.929 46.769", "Si -7.000 6.509 48.422", "Si -3.684 4.165 47.565", "Si -5.534 4.003 50.614", "Ir -7.529 0.778 52.315", "Ir -6.085 4.945 52.874", "Si -7.002 6.533 54.527", "Si -5.141 6.642 51.458", "Si -3.711 4.167 53.711", "Ir -10.461 5.722 46.224", "Ir -7.515 4.043 49.276", "Ir -6.069 1.550 49.823", "Ir -9.005 3.225 46.788", "Si -9.887 4.837 48.430", "Si -6.607 2.473 47.599", "Si -8.439 2.322 50.634", "Ir -10.416 5.779 52.315", "Ir -8.973 3.278 52.874", "Si -9.889 4.866 54.527", "Si -8.025 4.971 51.467", "Si -6.598 2.500 53.711"], "doped": ["Si -1.924 3.335 7.879", "Si 0.001 4.446 8.638", "Si -0.003 4.453 10.994", "Si -9.627 5.564 11.781", "Si -9.630 5.569 14.139", "Si -7.706 0.013 14.925", "Si -7.709 0.018 17.284", "Si -3.849 0.001 7.879", "Si -1.924 1.112 8.638", "Si -1.928 1.119 10.994", "Si -0.003 2.230 11.781", "Si -0.006 2.235 14.139", "Si -9.631 3.347 14.926", "Si -9.634 3.352 17.284", "Si -9.623 3.335 7.879", "Si -7.699 4.446 8.638", "Si -7.702 4.453 10.994", "Si -5.778 5.564 11.781", "Si -5.781 5.569 14.139", "Si -3.856 0.013 14.925", "Si -3.859 0.019 17.283", "Si 0.001 0.001 7.879", "Si -9.623 1.112 8.638", "Si -9.627 1.119 10.994", "Si -7.703 2.230 11.781", "Si -7.706 2.236 14.139", "Si -5.781 3.347 14.926", "Si -5.784 3.352 17.284", "Si -5.774 3.335 7.879", "Si -3.849 4.446 8.638", "Si -3.853 4.453 10.994", "Si -1.928 5.564 11.781", "Si -1.931 5.569 14.139", "Si -0.007 0.013 14.926", "Si -0.010 0.018 17.284", "Si -7.698 0.001 7.879", "Si -5.774 1.112 8.639", "Si -5.777 1.119 10.994", "Si -3.853 2.230 11.781", "Si -3.856 2.236 14.139", "Si -1.931 3.347 14.926", "Si -1.934 3.352 17.284", "H -1.924 3.335 6.384", "H -3.849 0.001 6.384", "H -9.623 3.335 6.384", "H 0.001 0.001 6.384", "H -5.774 3.335 6.384", "H -7.699 0.001 6.384", "Si -5.785 1.130 18.070", "Si -5.788 1.135 20.429", "Si -3.863 2.247 21.215", "Si -3.867 2.253 23.573", "Si -1.942 3.363 24.360", "Si -1.945 3.368 26.717", "Si -11.569 4.475 27.509", "Si -11.572 4.474 29.869", "Si -9.656 5.607 30.643", "Si -7.709 4.464 18.071", "Si -7.713 4.469 20.429", "Si -5.788 5.581 21.216", "Si -5.791 5.586 23.575", "Si -3.867 0.031 24.359", "Si -3.869 0.037 26.717", "Si -1.946 1.147 27.508", "Si -1.949 1.152 29.867", "Si -0.027 2.250 30.672", "Si -1.935 1.130 18.071", "Si -1.938 1.135 20.429", "Si -0.014 2.246 21.216", "Si -0.017 2.251 23.574", "Si -9.641 3.364 24.358", "Si -9.644 3.370 26.715", "Si -7.722 4.482 27.505", "Si -7.728 4.490 29.863", "Si -5.798 5.592 30.647", "Si -3.860 4.464 18.071", "Si -3.863 4.470 20.429", "Si -1.938 5.581 21.216", "Si -1.941 5.586 23.574", "Si -0.017 6.696 24.364", "Si -0.021 6.700 26.724", "Si -9.646 1.150 27.503", "Si -9.651 1.157 29.860", "Si -7.722 2.266 30.643", "Si -9.634 1.130 18.070", "Si -9.637 1.135 20.428", "Si -7.713 2.247 21.215", "Si -7.716 2.252 23.573", "Si -5.792 3.363 24.361", "Si -5.796 3.369 26.720", "Si -3.870 4.482 27.500", "Si -3.871 4.489 29.856", "Si -1.944 5.594 30.644", "Si -0.010 4.464 18.071", "Si -0.013 4.469 20.430", "Si -9.638 5.582 21.216", "Si -9.641 5.587 23.574", "Si -7.716 0.031 24.362", "Si -7.719 0.037 26.721", "Si -5.793 1.147 27.509", "Si -5.794 1.153 29.870", "Si -3.871 2.275 30.653", "Si -9.672 5.617 32.998", "Si -7.727 0.051 33.763", "Si -7.842 6.654 36.105", "Sb -5.784 1.129 37.190", "Si -5.398 0.427 39.780", "Si -0.033 2.244 33.039", "Si -9.660 3.399 33.758", "Si -9.656 3.407 36.094", "Si -7.790 4.506 37.014", "Si -7.927 4.785 39.358", "Si -5.802 5.593 33.006", "Si -3.871 0.060 33.734", "Si -3.742 0.039 36.062", "Si -1.946 1.173 37.034", "Si -2.160 1.460 39.372", "Si -7.733 2.276 32.998", "Si -5.810 3.365 33.809", "Si -5.825 3.530 36.171", "Si -3.840 4.535 36.886", "Si -4.040 4.738 39.193", "Si -1.941 5.593 32.999", "Si -0.046 6.684 33.868", "Si -0.062 6.652 36.260", "Si -9.701 1.195 36.826", "Si -9.769 1.373 39.125", "Si -3.864 2.292 33.013", "Si -1.935 3.389 33.830", "Si -1.908 3.365 36.198", "Si -11.527 4.411 37.115", "Si -11.199 3.794 39.481", "Ir -4.359 2.501 40.184", "Ir -1.624 0.759 43.065", "Ir -0.263 4.902 43.619", "Ir -3.275 6.505 40.680", "Si -4.000 1.495 42.453", "Si -0.791 5.820 41.284", "Si -2.612 5.763 44.563", "Si -2.218 1.687 45.386", "Ir -1.929 3.899 40.148", "Ir -10.391 2.385 43.203", "Ir -9.059 6.448 43.748", "Ir -0.141 1.644 40.572", "Si -1.145 3.123 42.304", "Si -9.514 0.831 41.692", "Si -11.333 0.677 44.614", "Si -10.938 3.347 45.381", "Ir -7.704 0.544 40.186", "Ir -4.603 5.730 43.250", "Ir -3.015 3.297 43.760", "Ir -5.963 4.941 40.662", "Si -7.006 6.391 42.445", "Si -3.716 4.203 41.720", "Si -5.608 4.011 44.547", "Si -5.147 6.658 45.427", "Ir -10.134 5.817 40.106", "Ir -7.563 3.956 43.077", "Ir -6.042 1.518 43.631", "Ir -9.071 3.141 40.587", "Si -9.850 4.741 42.289", "Si -6.582 2.433 41.351", "Si -8.441 2.313 44.595", "Si -8.060 4.923 45.380", "Ir -4.679 2.443 46.178", "Ir -1.718 0.750 49.289", "Ir -0.267 4.913 49.860", "Ir -3.155 0.001 46.763", "Si -4.118 1.541 48.409", "Si -0.805 5.848 47.656", "Si -2.646 5.671 50.630", "Ir -4.642 2.445 52.315", "Ir -3.198 6.612 52.874", "Si -4.115 1.532 54.527", "Si -2.264 1.657 51.473", "Si -0.824 5.834 53.711", "Ir -1.680 4.176 46.212", "Ir -10.402 2.384 49.286", "Ir -8.931 6.556 49.836", "Ir -0.288 1.623 46.794", "Si -1.219 3.223 48.425", "Si -9.475 0.791 47.614", "Si -11.313 0.664 50.651", "Ir -1.754 4.112 52.315", "Ir -0.311 1.612 52.874", "Si -1.227 3.199 54.527", "Si -10.914 3.309 51.474", "Si -9.485 0.833 53.711", "Ir -7.530 0.748 46.189", "Ir -4.593 5.732 49.250", "Ir -3.170 3.232 49.815", "Ir -6.131 4.919 46.762", "Si -6.990 6.502 48.419", "Si -3.687 4.154 47.559", "Si -5.534 4.002 50.616", "Ir -7.529 0.778 52.315", "Ir -6.085 4.945 52.874", "Si -7.002 6.533 54.527", "Si -5.138 6.639 51.457", "Si -3.711 4.167 53.711", "Ir -10.441 5.741 46.224", "Ir -7.510 4.037 49.278", "Ir -6.061 1.545 49.821", "Ir -8.999 3.231 46.790", "Si -9.881 4.844 48.434", "Si -6.603 2.466 47.597", "Si -8.435 2.323 50.638", "Ir -10.416 5.779 52.315", "Ir -8.972 3.278 52.874", "Si -9.889 4.866 54.527", "Si -8.022 4.969 51.467", "Si -6.598 2.500 53.711"]}, "notes_on_the_results": {"warnings": ["On some of the other sites r²SCAN's Fermi level reaches a band edge, which limits their shifts.", "In r²SCAN a site about halfway to the interior of Si differs from the like site there by −0.13 eV, so that reference depends on its depth or its neighbours."]}, "run_times": ["r²SCAN relaxation in our DFT code, 29 runs (212 atoms): 204 to 569 s each on 16 vCPUs (AMD EPYC, Intel Xeon).", "search of the dopant's sites with the learned potential PET-MAD (212 atoms): 962 s on 16 vCPUs (AMD EPYC).", "r²SCAN single point in our DFT code, 27 runs (2 to 212 atoms): 3 to 696 s each on 16 vCPUs (AMD EPYC, Intel Xeon).", "HSE06 single point in our DFT code, 6 runs (212 atoms): 274 to 374 s each on 32 vCPUs (AMD EPYC).", "HSE06 single point in our DFT code, 6 runs (212 atoms): 203 to 305 s each on 16 vCPUs (AMD EPYC).", "r²SCAN relaxation in our DFT code, 4 runs (424 atoms): 494 to 831 s each on 32 vCPUs (AMD EPYC).", "r²SCAN single point in our DFT code, 4 runs (424 atoms): 275 to 753 s each on 32 vCPUs (AMD EPYC).", "r²SCAN band edges of a bulk crystal in our DFT code, 2 runs (2 atoms): 5 s each on 16 vCPUs (AMD EPYC).", "HSE06 band edges of a bulk crystal in our DFT code (2 atoms): 7 s on 16 vCPUs (AMD EPYC)."]}